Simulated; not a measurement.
{"formula": "ScRuP", "space_group": "P-62m", "property": "vacancy", "of": {"defect": "Ru vacancy", "charge": 0}, "method": {"name": "r²SCAN supercell, relaxed in a fixed cell", "program": "dft", "known_error": "In 25 pure metals the vacancy's energy was 0.3 eV from the measured one on average and up to 1.1 eV off; no alloy or metallic compound was checked, and of magnetic compounds only two oxides, whose O vacancies were 0.3 and 0.9 eV too high."}, "notes": ["It is in a supercell of 54 atoms that repeats every 9.8 Å.", "In the compound the chemical potential of Ru is at most its element's, and wherever it is lower, the vacancy costs less by as much."], "structure": {"cell": {"a": 6.54, "c": 3.618}, "sites": [["Sc", "3f", 0.41, 0, 0], ["Ru", "3g", 0.7569, 0, 0.5], ["P", "1a", 0, 0, 0], ["P", "2d", "1/3", "2/3", 0.5]], "relaxed_in": "r²SCAN", "starting_structure": "a calculated one from the Materials Project"}, "values": {"formation_energy_with_its_atom_put_in_its_element_eV": 1.36, "the_same_with_no_atom_moved_eV": 1.46, "element_as": "hcp Ru (space group P6_3/mmc)", "change_of_net_moment_muB": 0.0}, "ground_state": {"method": "r²SCAN", "program": "dft", "energy_above_hull_meV_per_atom": 0, "magnetic_order": "none"}, "notes_on_the_results": {"notes": ["Relaxing moves the nearest atoms: 4 P by 0.03 Å outwards on average; 2 Ru by 0.02 Å inwards.", "The vacancy is set against the supercell relaxed without it, which lies 0.04 eV under the undistorted crystal. A learned potential (PET-OMat) gave DFT its first guess, and found no other low minimum by pushing the atoms around this vacancy."]}, "run_times": {"this_property": ["The learned potential PET-OMat, relaxations of a supercell with a vacancy (53 atoms, 1 defect position): 31 s on 16 vCPUs (Intel Xeon).", "r²SCAN relaxation in a fixed cell, 2 runs (3×3×3 k-mesh): 54 s (53 atoms, 9 steps) and 67 s (54 atoms, 7 steps) on 16 vCPUs (AMD EPYC).", "r²SCAN single point, 6 runs: from 26 s (53 atoms, 3×3×3 k-mesh) to 1.8 min (54 atoms, 175 k-points) on 16 vCPUs (AMD EPYC), summing to 6.2 min.", "r²SCAN single point (9 atoms, 162 k-points): 9 s on 4 vCPUs (AMD EPYC).", "Together these used 2.3 vCPU-hours.", "Its runs, timed or not, include those on the perfect crystal, but not any shared ones behind its element's energy."]}}